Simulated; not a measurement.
{"formula": "Ba2ReO5(OH)", "space_group": "Cm", "property": "orbital make-up of the electronic states", "method": {"name": "r²SCAN, with Löwdin's projections of the states", "program": "our DFT code", "known_error": "In our tests on 61 crystals, our DFT code and VASP agreed within 0.05 eV on a centre and 1 point on a share nine times in ten, but another choice of orbitals often changes a share by 10 to 60% of itself, and typically moves a centre by 0.1 eV, or by 0.3 for an early metal's d and 0.7 for a metal's p."}, "notes": ["Our DFT code projects the states on free atoms' orbitals, made orthogonal by Löwdin's method, and our own script averages over energy, so counts and shares are approximate.", "A shell's centre is the mean energy of the middle 80% of its filled states, over all its element's atoms, and its marks are the means around their 10% and 90% points. Its count includes its share of the bonds, so a formally empty shell has one too.", "What a shell has below the lowest energy that is counted, as in the 2s bands of N, O and F, is left out, so its count can be short.", "Energies are from the valence-band top, and states are counted down to −12 eV, or −17 for Ba 5p. A shell may have gaps between its marks, so its centre is a mean and needn't be a level. Weight in a distant band can pull a mark far out, and the centre too.", "The shares of the highest filled and the lowest empty state are means over any states that are degenerate with them. Those within 0.3 eV can differ, since a flatter band nearby can outweigh that state.", "The rest of the states lies in shells that aren't named, such as most elements' outer s, or in no orbital, as between the atoms. Most metals' empty p shells aren't projected on, so their neighbours' counts and shares take in part of that weight.", "The empty d shell of Ba is projected on for the shares, and not for the counts.", "The d shell of Ba is wide enough to take in part of the neighbours' states, so its weight in the filled states can be too high.", "These states are calculated without spin–orbit coupling, which would split Ba 5p and Re 5d.", "The remaining notes are on the crystal's structure and ground state.", "The gap in r²SCAN is typically 20 to 30% too narrow, by our tests."], "structure": {"cell": {"a": 8.04, "b": 8.718, "c": 5.599, "beta": 131.96}, "sites": [["Ba", "4b", 0, 0.2391, 0], ["Re", "2a", 0.4991, 0, 0.4942], ["O", "2a", 0.1814, 0, 0.4023], ["O", "2a", 0.2842, 0, 0.049], ["O", "2a", 0.6287, 0, 0.9136], ["O", "2a", 0.7441, 0, 0.552], ["O", "4b", 0.4669, 0.2115, 0.482], ["H", "2a", 0.1749, 0, 0.5687]], "relaxed_in": "r²SCAN", "starting_structure": "a calculated one from the Alexandria database"}, "values": {"filled_shells": {"Ba 5p": {"electrons_per_atom": 5.9, "centre_eV": -10.37, "lower_mark_eV": -10.6, "upper_mark_eV": -9.3}, "Re 5d": {"electrons_per_atom": 3.9, "centre_eV": -4.59, "lower_mark_eV": -5.3, "upper_mark_eV": -4.0}, "O 2p": {"electrons_per_atom": 5.0, "centre_eV": -2.01, "lower_mark_eV": -4.9, "upper_mark_eV": -0.4}, "H 1s": {"electrons_per_atom": 0.3, "centre_eV": -5.2, "lower_mark_eV": -6.3, "upper_mark_eV": -2.7}}, "shares_within_0.3_eV_of_the_valence_band_top_percent": {"O 2p": 95, "Ba 5d": 3, "the rest": 2}, "shares_within_0.3_eV_of_the_conduction_band_bottom_percent": {"Re 5d": 53, "O 2p": 32, "Ba 5d": 10, "the rest": 5}, "shares_of_the_highest_filled_state_percent": {"O 2p": 98, "Ba 5d": 1, "the rest": 1}, "shares_of_the_lowest_empty_state_percent": {"Re 5d": 54, "O 2p": 25, "Ba 5d": 15, "the rest": 5}}, "ground_state": {"method": "r²SCAN", "program": "our DFT code", "energy_above_hull_meV_per_atom": 0, "magnetic_order": "none"}, "notes_on_the_results": {"notes": ["The highest energy at which Ba 5p holds most of the states is −10.07 eV, and the next band begins 4.10 eV above that."]}, "run_times": {"this_property": ["Our DFT code, r²SCAN single point with density of states, 2 runs (10 atoms, 150 k-points, 1,573-point k-mesh for the density of states): 23 to 54 s each on 16 vCPUs.", "Of these, the runs added for the analysis of the shells (methods run: r²SCAN) used 6.1 vCPU-minutes.", "Of these, the runs added for the analysis of the band edges (methods run: r²SCAN) used 14 vCPU-minutes.", "A calculation may also rest on runs that weren't added for it."]}}